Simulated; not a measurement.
{"series": "N adatoms on metals' hcp (10-10) faces", "what_changes": "the substrate's metal", "about": "These values are gathered from the members' own records, and the series may have further members that aren't given here. A pair of members is compared in the methods that have both. The methods disagree on it if two put it in opposite orders, each by more than any stated margin, and it's otherwise too close to tell if one is within that margin. Signs are counted likewise. A percentage is null where the mean size is within the margin. Agreement between methods doesn't show that they're right.", "quantities": [{"quantity": "barrier for hopping, in the easiest direction, in eV", "methods_and_checks": ["Plane-wave PAW in the DFT code. Sites and paths were searched on a learned potential that was corrected to each member's first method, and were converged in every semilocal one, while any hybrid's values are single points. A barrier for hopping is the highest saddle on the lowest route that was found from the adatom's lowest site to a copy of it, less that site's energy. On flat faces, mostly of metals, r²SCAN+rVV10's barriers have a median error of 26% against 87 measurements, which misses our mark of 20%."], "members": [{"member": "Co(10-10)", "RPBE": 0.542, "r²SCAN+rVV10": 0.543}, {"member": "Ru(10-10)", "note": "Its own record lists a doubt.", "PBEsol": 0.682, "r²SCAN+rVV10": 0.659, "RPBE": 0.62}], "agreement": {"margin": 0.02, "r²SCAN+rVV10 against RPBE": {"on_each_member's_sign": {"agree": 2, "disagree": 0}, "on_each_pair's_order": {"agree": 1, "disagree": 0}, "mean_difference": 0.02, "mean_absolute_difference_as_percent_of_the_mean_size": 3.4, "mean_absolute_difference_in_changes_between_members_as_percent_of_their_mean_size": 48.7}}}, {"quantity": "adsorption energy, in eV", "methods_and_checks": ["Plane-wave PAW in the DFT code. Sites and paths were searched on a learned potential that was corrected to each member's first method, and were converged in every semilocal one, while any hybrid's values are single points. An adsorption energy is from the clean slab and the free atom, and is negative where the atom binds. Against 26 measured adsorption energies of metal atoms, nearly all on metals, r²SCAN+rVV10's median error is 26% (0.53 eV; always guessing the measured median gives 15%), and it binds too strongly in 21. That misses our mark of 10%."], "members": [{"member": "Co(10-10)", "RPBE": -5.133, "r²SCAN+rVV10": -5.126}, {"member": "Ru(10-10)", "note": "Its own record lists a doubt.", "PBEsol": -6.37, "r²SCAN+rVV10": -5.566, "RPBE": -5.453}], "agreement": {"margin": 0.02, "all methods": {"on_each_member's_sign": {"agree": 2, "disagree": 0}, "on_each_pair's_order": {"agree": 1, "disagree": 0}}, "r²SCAN+rVV10 against RPBE": {"on_each_member's_sign": {"agree": 2, "disagree": 0}, "on_each_pair's_order": {"agree": 1, "disagree": 0}, "mean_difference": -0.053, "mean_absolute_difference_as_percent_of_the_mean_size": 1.1, "mean_absolute_difference_in_changes_between_members_as_percent_of_their_mean_size": 37.5}}}]}